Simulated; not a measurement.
{"defect": "interstitial H", "place": "2.1 Å into the InAs from interface 1, the upper cation-terminated (001) face of InAs under HfO₂", "stack": "HfO₂ on In-terminated InAs(001)", "series": ["interstitial H in a stack of HfO₂ on In-terminated InAs(001), by its depth at interface 1, the upper cation-terminated (001) face of InAs under HfO₂"], "model": "The clean cell has 227 atoms and is 12.2 × 12.2 Å in the plane. It repeats 16 Å of InAs and 12 Å of amorphous HfO₂, with no vacuum. The cell is a periodic stack of 16 Å of InAs(001), at its own r²SCAN lattice in the plane, and 12 Å of amorphous HfO₂, of about 9.9 g/cm³. The channel's two faces have 35 In–O and 2 In–H bonds. The film has just enough oxygen to close every shell. The learned potentials NEP89 and PET-MAD melted the film and cooled it over about 160 ps, with restraints that kept the faces' chosen bonds, the layers and a small dipole, and kept it from crystallising. It was chosen from several such quenches for a clean gap and a weak field in the channel, in r²SCAN. r²SCAN made and undid 24 defects in it, to let it settle, and relaxed its atoms and its period. A real interface has many local structures, and this is only one model.", "method": "Plane-wave PAW DFT in our DFT code, with waves that fade out about a cutoff of 510 eV and end at 561, the one k-point (¼, ¼, ¼) and 0.01 eV of Gaussian smearing. The meta-GGA r²SCAN and the screened hybrid HSE06 each relaxed all the atoms, at a fixed lattice. The learned potential PET-MAD, which knows no charge, relaxed 110 starts near this site and proposed 32 forms. Rough neutral single points, and then the relaxed states' orbitals, suggested which charges could be stable with the Fermi level between about -0.2 and 1.2 eV on HSE06's scale below. No charge past ±4 was tried, nor past ±2 in a cell that differs from the clean one only by an O atom or an added H. r²SCAN relaxed the likeliest forms, and some that were built by rule, with the charge +1, 0 or −1. In each charge that it held, it also relaxed any new form among the lowest two that another learned potential found from those forms and 32 or more distortions. That search had two rounds, whose starts and forms are counted together, repeats included. The second had more and other distortions, and handed up to twice as many forms to r²SCAN. HSE06 relaxed the lowest of them and further starts, with the charge +1, 0 or −1. Each charge's lowest state was then solved again, in every functional, with a free spin and a search for lower electronic states. A charge counts only if it stays at the defect. Its periodic images are removed by this study's own solution of Komsa and Pasquarello's model, with a Gaussian charge and a fitted dipole between layers of calculated permittivity, lined up at the far atoms. As a check, HSE06 relaxed each state again in a cell of twice the area, without that search. A layer's band edges are calculated apart, in the same functional on a k-mesh, and lined up by the potential at its inner atoms. They are the bulk material's, and lack a thin layer's confinement, though a monolayer's are those of the lone sheet. A crystal's have r²SCAN's shift from spin–orbit coupling, which nothing else has, and a glass's lie in the tails of its bands. No energy has vibrations or temperature.", "known_errors": "Against 10 measured levels of dangling bonds at Si and SiC under SiO₂, HSE06 was 0.58 eV off on average (28% of the gap). That failed our check, as it did no better between like cases than predicting no change. On Si its +1/0 levels were on average 0.31 eV too low (28%), and its 0/−1 levels 0.13 eV too high (12%). On SiC those of a C adatom over a second-layer C, which may not be the measured centre, were 2.01 eV too high (62%). Against 46 measured levels of main-group defects in bulk crystals, placed in the middle of such stacks' channels, HSE06 gave a value for 43, and was 0.13 eV off on average (7% of the gap). That missed our marks, but beat predicting no change between like cases. Against 24 measured levels of transition metals placed likewise, HSE06 was 0.18 eV off on average (13% of the gap). That passed our check. Against 9 measured levels in insulators, which are less surely assigned, HSE06 gave a value for 7, and was 0.54 eV off on average (8% of the insulator's calculated gap), mostly too low. That missed our marks, but beat predicting no change between like cases. Against 36 measured valence offsets at insulators, HSE06 was 0.73 eV off on average (36% of their size), mostly too low. That missed our marks, but beat predicting no change between like cases. HSE06's isotropic hyperfine couplings were a median of 22% from 9 measured ones. That missed our marks, but beat predicting no change between like cases. A 4×4 k-mesh moved r²SCAN's formation energies of seven defects by up to 0.03 eV (about 1%) in a stack on Si that is 12 Å wide, and a Si vacancy's by 0.18 eV (about 5%) in one of 11 Å. The search for forms had one round unless the method says two, and it can miss a lower one, above all in a glass. After one round, a harder search put some charge over 0.1 eV lower in r²SCAN in 18 of 70 random defects, by 0.55 eV on average (19% of those formation energies) and up to 1.3. After two, a third round did so in 8 of 50 others, by 0.47 eV on average (23% of those formation energies) and up to 1.0. A state with fewer than two unpaired electrons had our DFT code's light search for lower electronic states, and its standard one lowered none of 180 such states. In 139 defects, VASP's r²SCAN levels on the same structures differed by 0.02 eV on average (0.8% of the first layer's HSE06 gap).", "notes": ["At a level outside the gap of InAs, one of the two charges would in time give its carrier to those bands. It stays at the defect here, since this thin cell's gap is wider or its own atoms hold it."], "conventions": "Edges, levels and orbitals count from each functional's own valence edge of InAs, where that layer comes nearest to the defect. A formation energy has the Fermi level there, and exchanges atoms with H₂ molecules. Atoms keep their numbers in the clean stack. The near atoms' places count from the defect's centre, with z across the layers. Each is at its periodic image nearest that, so a bond may cross the cell's edge. An IAO charge is an atom's charge in our DFT code's intrinsic atomic orbitals. A distortion includes any shift of whole layers against each other, which so small a cell can exaggerate.", "band_edges_eV": {"HSE06": {"InAs": {"valence": 0.0, "conduction": 0.25}, "amorphous HfO₂": {"valence": -2.48, "conduction": 3.07}}, "HISS": {"InAs": {"valence": 0.0, "conduction": 0.55}, "amorphous HfO₂": {"valence": -2.98, "conduction": 3.38}}, "TASK": {"InAs": {"valence": 0.0, "conduction": 0.57}, "amorphous HfO₂": {"valence": -2.04, "conduction": 3.27}}, "r²SCAN": {"InAs": {"valence": 0.0, "conduction": -0.02}, "amorphous HfO₂": {"valence": -1.96, "conduction": 2.49}}}, "lowest held charges as the Fermi level rises through the gap of InAs": {"HSE06": ["+1"], "HISS": ["+1"], "TASK": ["+1"], "r²SCAN": ["+1"]}, "charge_transition_levels": [{"charges": "+1/0", "eV": {"HSE06": 1.19, "HISS": 1.35, "TASK": 1.15, "r²SCAN": 0.87}, "against InAs": {"over the conduction edge": ["HSE06", "HISS", "TASK", "r²SCAN"]}, "in_HSE06": {"both_charges_can_be_the_lowest": false, "mass_weighted_distortion_angstrom_root_u": 14.4, "note": "The two charges differ in their bonds, so the distortion and any relaxation energy include that rebonding, which may have a barrier.", "from the edges of InAs, eV": {"over_valence": 1.19, "under_conduction": -0.94}, "from the edges of amorphous HfO₂, eV": {"over_valence": 3.67, "under_conduction": 1.88}, "at the fixed atoms of charge 0": {"vertical_level_eV": 0.81, "relaxation_energy_eV": 0.37}, "eV in a cell of twice the area": 1.1}}, {"charges": "+1/−1", "eV": {"HSE06": 1.03, "HISS": 1.21, "TASK": 0.88, "r²SCAN": 0.77}, "against InAs": {"over the conduction edge": ["HSE06", "HISS", "TASK", "r²SCAN"]}, "in_HSE06": {"both_charges_can_be_the_lowest": true, "mass_weighted_distortion_angstrom_root_u": 17.6, "note": "The two charges differ in their bonds, so the distortion and any relaxation energy include that rebonding, which may have a barrier.", "from the edges of InAs, eV": {"over_valence": 1.03, "under_conduction": -0.78}, "from the edges of amorphous HfO₂, eV": {"over_valence": 3.51, "under_conduction": 2.04}, "eV in a cell of twice the area": 1.0}}, {"charges": "0/−1", "eV": {"HSE06": 0.87, "HISS": 1.07, "TASK": 0.6, "r²SCAN": 0.66}, "against InAs": {"over the conduction edge": ["HSE06", "HISS", "TASK", "r²SCAN"]}, "in_HSE06": {"both_charges_can_be_the_lowest": false, "mass_weighted_distortion_angstrom_root_u": 14.4, "note": "The two charges differ in their bonds, so the distortion and any relaxation energy include that rebonding, which may have a barrier.", "from the edges of InAs, eV": {"over_valence": 0.87, "under_conduction": -0.63}, "from the edges of amorphous HfO₂, eV": {"over_valence": 3.36, "under_conduction": 2.2}, "eV in a cell of twice the area": 0.89}}], "U = E(q+1) + E(q−1) − 2E(q), in eV, by q": {"0": {"HSE06": -0.31, "HISS": -0.27, "TASK": -0.55, "r²SCAN": -0.22}}, "charge_states": [{"charge": "+1", "formation_energy_eV": {"HSE06": -0.06, "HISS": -0.22, "r²SCAN": 0.19}, "in_HSE06": {"net_spin_moment_mu_B": 0, "atoms": [{"atom": "H228", "bonds_angstrom": {"As75": 1.516}, "iao_charge": 0.01}, {"atom": "As75", "bonds_angstrom": {"H228": 1.516, "In66": 2.658, "In67": 2.705, "In84": 2.772}, "bond_angles_degrees": [80.2, 81.6, 81.8, 110.8, 115.8, 126.5], "iao_charge": -0.17, "iao_charge_in_the_clean_stack": -0.26}, {"atom": "In81", "bonds_angstrom": {"O91": 2.061, "O93": 2.095, "O98": 2.204, "As78": 2.521}, "bond_angles_degrees": [75.3, 95.9, 108.6, 109.6, 122.4, 127.2], "iao_charge": 0.95, "iao_charge_in_the_clean_stack": 0.76}], "new_bonds_angstrom": {"As75–H228": 1.52, "In81–O98": 2.2}, "broken_bonds_angstrom": {"As75–In81": 4.12}, "largest_move_of_a_host_atom_angstrom": {"within 5 Å": 0.62, "beyond": 0.91}, "included_correction_for_periodic_images_eV": 0.01, "near_atoms_angstrom": {"As75": [0.74, 0.21, -0.04], "H228": [1.65, -0.69, -0.85], "In67": [-1.17, -1.18, -1.35], "O91": [-2.01, 0.51, 2.06], "In84": [2.34, -0.73, 2.02], "In66": [1.85, 2.02, -1.63], "O89": [0.65, -1.05, 3.37], "In81": [-2.11, 2.55, 1.79], "As80": [-2.68, -2.77, 0.22], "As59": [0.34, -2.6, -2.98], "Hf154": [-1.16, -0.18, 3.79], "As64": [-2.61, 0.34, -3.01], "As76": [3.39, -2.46, 0.23], "In88": [-3.67, -0.99, 1.86], "In68": [1.81, -4.02, -1.31], "As60": [3.46, 0.46, -3.02], "As78": [-3.05, 3.6, -0.3], "O93": [-1.07, 4.02, 2.87], "O98": [-3.61, 3.4, 3.16]}}, "change of HSE06's formation energy in a cell of twice the area, eV": 0.06, "higher_forms_without_the_electronic_search": {"HSE06": [{"eV_higher": 0.08, "net_spin_moment_mu_B": 0, "new_bonds_angstrom": {"As75–H228": 1.55}, "broken_bonds_angstrom": {"In67–As75": 3.94}}], "r²SCAN": [{"eV_higher": 0.05, "net_spin_moment_mu_B": 0, "new_bonds_angstrom": {"As75–H228": 1.55}, "broken_bonds_angstrom": {"In67–As75": 3.9}}, {"eV_higher": 0.15, "net_spin_moment_mu_B": 0, "new_bonds_angstrom": {"As75–H228": 1.53}, "broken_bonds_angstrom": {"As75–In84": 3.73}}, {"eV_higher": 0.22, "net_spin_moment_mu_B": 0, "new_bonds_angstrom": {"As76–H228": 1.53}, "broken_bonds_angstrom": {"As76–In84": 3.69}}, {"eV_higher": 0.32, "net_spin_moment_mu_B": 0, "new_bonds_angstrom": {"As76–H228": 1.53}, "broken_bonds_angstrom": {"In71–As76": 3.73}}, {"eV_higher": 0.36, "net_spin_moment_mu_B": 0, "new_bonds_angstrom": {"As76–H228": 1.54}, "broken_bonds_angstrom": {"In68–As76": 3.73}}]}}, {"charge": "0", "formation_energy_eV": {"HSE06": 1.12, "HISS": 1.12, "r²SCAN": 1.06}, "in_HSE06": {"net_spin_moment_mu_B": 1, "atoms": [{"atom": "H228", "bonds_angstrom": {"As75": 1.561}, "iao_charge": -0.03}, {"atom": "In67", "bonds_angstrom": {"As59": 2.646, "As64": 2.694, "As80": 2.711}, "bond_angles_degrees": [104.5, 111.7, 115.9], "iao_charge": 0.22, "iao_charge_in_the_clean_stack": 0.29}, {"atom": "As75", "bonds_angstrom": {"H228": 1.561, "In66": 2.642, "In81": 2.694, "In84": 2.699}, "bond_angles_degrees": [90.2, 92.7, 96.9, 115.3, 116.1, 127.7], "iao_charge": -0.12, "iao_charge_in_the_clean_stack": -0.26}], "new_bonds_angstrom": {"As75–H228": 1.56}, "broken_bonds_angstrom": {"In67–As75": 3.74}, "largest_move_of_a_host_atom_angstrom": {"within 5 Å": 0.64, "beyond": 0.14}, "hirshfeld_spins": {"In67": 0.26, "As75": 0.11, "As64": 0.07, "As80": 0.07}, "hyperfine_couplings_MHz": [{"atom": "In67", "isotope": "In-115", "isotropic": 4021.4, "principal_values": [3953.1, 3957.2, 4154.0]}, {"atom": "As80", "isotope": "As-75", "isotropic": 355.4, "principal_values": [336.2, 339.1, 391.0]}, {"atom": "As64", "isotope": "As-75", "isotropic": 303.6, "principal_values": [283.0, 285.7, 342.1]}, {"atom": "As59", "isotope": "As-75", "isotropic": 192.7, "principal_values": [174.4, 176.8, 227.0]}], "localised_orbitals": [{"eV": 0.88, "spin": "up", "filling": 1.0, "share_on_the_near_atoms": 0.62, "largest_shares": {"In67": 0.19, "H228": 0.1, "As75": 0.08, "As64": 0.08}}], "included_correction_for_periodic_images_eV": 0.0, "near_atoms_angstrom": {"H228": [0.0, 0.0, 0.0], "As75": [0.84, 1.14, 0.66], "In67": [-1.23, -1.19, -1.42], "O91": [-2.07, 0.45, 2.07], "In81": [-1.43, 2.37, 1.44], "In84": [2.35, -0.6, 2.06], "In66": [1.9, 2.07, -1.58], "O89": [0.64, -1.08, 3.37], "As80": [-2.68, -2.77, 0.24], "Hf154": [-1.2, -0.23, 3.78], "As59": [0.35, -2.61, -3.0], "As76": [3.28, -2.38, 0.22], "As64": [-2.65, 0.37, -3.1], "In88": [-3.75, -0.88, 1.72], "As60": [3.41, 0.44, -2.98], "In68": [1.78, -4.02, -1.31], "As78": [-2.98, 3.53, -0.23]}}, "change of HSE06's formation energy in a cell of twice the area, eV": -0.02, "higher_forms_without_the_electronic_search": {"HSE06": [{"eV_higher": 0.1, "net_spin_moment_mu_B": 1, "new_bonds_angstrom": {"As75–H228": 1.58, "In84–H228": 2.07}, "broken_bonds_angstrom": {"As75–In84": 3.64}}], "r²SCAN": [{"eV_higher": 0.13, "net_spin_moment_mu_B": 1, "new_bonds_angstrom": {"As75–H228": 1.59, "In84–H228": 2.04}, "broken_bonds_angstrom": {"As75–In84": 3.63}}]}}, {"charge": "−1", "formation_energy_eV": {"HSE06": 2.0, "HISS": 2.2, "r²SCAN": 1.72}, "in_HSE06": {"net_spin_moment_mu_B": 0, "atoms": [{"atom": "H228", "bonds_angstrom": {"In67": 1.825}, "iao_charge": -0.2}, {"atom": "As64", "bonds_angstrom": {"In70": 2.578, "In56": 2.616, "In49": 2.618}, "bond_angles_degrees": [96.0, 98.5, 102.6], "iao_charge": -0.3, "iao_charge_in_the_clean_stack": -0.26}, {"atom": "In67", "bonds_angstrom": {"H228": 1.825, "As80": 2.682, "As59": 2.689, "As75": 2.692}, "bond_angles_degrees": [89.0, 90.2, 94.5, 112.5, 118.8, 128.5], "iao_charge": 0.27, "iao_charge_in_the_clean_stack": 0.29}], "new_bonds_angstrom": {"In67–H228": 1.83}, "broken_bonds_angstrom": {"As64–In67": 3.37}, "largest_move_of_a_host_atom_angstrom": {"within 5 Å": 0.82, "beyond": 0.17}, "included_correction_for_periodic_images_eV": 0.04, "near_atoms_angstrom": {"As75": [0.6, 0.77, 0.35], "In67": [-0.57, -1.44, -0.64], "H228": [0.5, -2.6, 0.29], "In81": [-1.37, 2.29, 1.35], "O91": [-2.13, 0.45, 2.08], "In84": [2.3, -0.61, 1.98], "In66": [1.85, 2.0, -1.59], "O89": [0.61, -1.07, 3.36], "As64": [-2.43, 0.26, -2.88], "As59": [0.35, -2.5, -2.93], "As80": [-2.75, -2.72, 0.27], "Hf154": [-1.24, -0.25, 3.77], "As76": [3.43, -2.38, 0.24], "In88": [-3.86, -0.78, 1.65], "In68": [1.76, -3.92, -1.21], "As60": [3.46, 0.45, -2.98], "As78": [-2.96, 3.53, -0.24], "In70": [-4.15, 1.9, -1.88], "In49": [-1.24, 1.9, -4.53], "In56": [-4.12, -0.99, -4.44]}}, "change of HSE06's formation energy in a cell of twice the area, eV": -0.01, "higher_forms_without_the_electronic_search": {"r²SCAN": [{"eV_higher": 0.46, "net_spin_moment_mu_B": 0, "new_bonds_angstrom": {"As75–H228": 1.56, "In84–H228": 2.08}, "broken_bonds_angstrom": {"As75–In84": 3.63, "In84–O89": 2.53}}]}}], "agreement_of_the_functionals": {"formation_energies_of_one_sign": "2 of 3"}, "run_times": ["r²SCAN relaxation in our DFT code, 11 runs (227 to 228 atoms): 187 to 687 s each on 16 vCPUs (AMD EPYC, AMD EPYC 9755, Intel Xeon).", "search of the defect's forms with the learned potential PET-MAD, 2 runs (228 atoms): 395 to 448 s each on 16 vCPUs (AMD EPYC).", "r²SCAN single point with a search for lower states in our DFT code, 5 runs (227 to 228 atoms): 218 to 333 s each on 32 vCPUs (AMD EPYC).", "r²SCAN rough single points on the proposed forms in our DFT code, 5 runs (228 atoms): 239 to 785 s each on 16 vCPUs (AMD EPYC, Intel Xeon).", "r²SCAN relaxation in our DFT code, 5 runs (228 atoms): 334 to 938 s each on 32 vCPUs (AMD EPYC 9755, Intel Xeon).", "relaxations with a learned potential, and not DFT, 6 runs (228 atoms): 7 to 16 s each on one shared H100.", "HSE06 relaxation in our DFT code (227 atoms): 31 s on one H200.", "HSE06 single point with a search for lower states in our DFT code (227 atoms): 84 s on one H200.", "HSE06 relaxation in our DFT code, 5 runs (228 atoms): 771 to 2,725 s each on 32 vCPUs (AMD EPYC, Intel Xeon).", "HSE06 single point with a search for lower states in our DFT code, 4 runs (228 atoms): 85 to 111 s each on one H100.", "HISS single point with a search for lower states in our DFT code, 3 runs (228 atoms): 112 to 129 s each on one H100.", "HISS single point with a search for lower states in our DFT code (227 atoms): 124 s on one H200.", "TASK single point with a search for lower states in our DFT code, 3 runs (228 atoms): 22 to 24 s each on one H100.", "TASK single point with a search for lower states in our DFT code (227 atoms): 225 s on 32 vCPUs (AMD EPYC).", "r²SCAN relaxation in our DFT code (227 atoms): 17 s on one H100.", "HSE06 relaxation in our DFT code (454 atoms): 1,822 s on 60 vCPUs (AMD EPYC).", "HSE06 relaxation in our DFT code, 3 runs (455 atoms): 88 to 204 s each on one H100."]}